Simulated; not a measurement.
{"formula": "Ca4N2S", "space_group": "Cmcm", "property": "band gap", "method": {"name": "HSE06, without phonons or spin–orbit coupling, but for the values that name the coupling", "program": "dft", "known_error": "In our tests on 150 semiconductors to which it gave 1 to 4 eV, HSE06 missed the measured gap by 0.3 eV on average, and was up to about 1 eV too narrow in ionic ones."}, "notes": ["Coordinates of k are in the reciprocal axes of the conventional cell."], "values": {"band_gap_eV": 1.9, "gap_type": "indirect", "valence_top_at": "zone-boundary point k = (0, 1, 0)", "conduction_bottom_at": "Γ", "least_direct_gap_eV": 2.04, "least_direct_gap_at": "Γ", "band_gap_with_spin_orbit_eV": 1.9}, "structure": {"cell": {"a": 3.667, "b": 12.106, "c": 11.931}, "sites": [["Ca", "4a", 0, 0, 0], ["Ca", "4c", 0, 0.4439, 0.25], ["Ca", "8f", 0, 0.2642, 0.604], ["N", "8f", 0, 0.3639, 0.069], ["S", "4c", 0, 0.1111, 0.25]], "relaxed_in": "r²SCAN", "starting_structure": "a calculated one from the Alexandria database"}, "ground_state": {"method": "r²SCAN", "program": "dft", "energy_above_hull_meV_per_atom": 17, "band_gap_eV": 1.37, "magnetic_order": "none"}, "notes_on_the_results": {"notes": ["Spin–orbit coupling doesn't change the gap in r²SCAN on this structure, and so is taken not to change HSE06's."]}, "run_times": {"this_property": ["HSE06 single point with band energies (14 atoms, 96 k-points, bands at 1 k-point): 35 s on 16 vCPUs (AMD EPYC).", "r²SCAN+SOC single point with band energies (14 atoms, 48 k-points, with a search for the band edges over many further k-points): 21 s on 16 vCPUs (AMD EPYC).", "Together these used 15 vCPU-minutes.", "Of these, the runs added for a study of the band edges with spin–orbit coupling (methods run: r²SCAN+SOC) used 5.6 vCPU-minutes.", "A calculation may also rest on runs that weren't added for it."]}}